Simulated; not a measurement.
{"formula": "LaNbGa", "space_group": "P4/nmm", "property": "plasma frequency and Fermi velocity", "method": {"name": "r²SCAN", "program": "The DFT code and BoltzTraP2 26.3.1", "known_error": "In our tests on 28 metals, its plasma frequencies missed the measured ones by 13% in the median and were mostly too high, most of all in the magnets Fe and FeSn, at 1.7 and 2.6 times the measured."}, "notes": ["BoltzTraP2 interpolated the bands from 846 irreducible k-points. The sums over the Fermi surface are at 300 K, without spin–orbit coupling. The plasma frequency is Drude's, unscreened. All electrons are taken to have one mean free path λ, which isn't calculated. Correlations that make electrons heavier are left out."], "values": {"plasma_frequency_eV": 3.45, "rms_fermi_velocity_1e5_m_per_s": 4.62, "resistivity_times_mean_free_path_1e-16_ohm_m2": 20.4, "lowest_plasma_frequency_eV": 1.97, "highest_plasma_frequency_eV": 3.99, "resistivity_times_mean_free_path_along_best_axis_1e-16_ohm_m2": 16.1, "resistivity_times_mean_free_path_along_worst_axis_1e-16_ohm_m2": 44.2}, "structure": {"origin_choice": 2, "cell": {"a": 4.102, "c": 8.834}, "sites": [["La", "2c", 0.25, 0.25, 0.3325], ["Nb", "2a", 0.75, 0.25, 0], ["Ga", "2c", 0.25, 0.25, 0.7848]], "relaxed_in": "r²SCAN", "starting_structure": "a calculated one from the Alexandria database"}, "ground_state": {"method": "r²SCAN", "program": "dft", "energy_above_hull_meV_per_atom": 109, "magnetic_order": "none"}, "notes_on_the_results": {"notes": ["The plasma frequency is 3.99 eV in the ab plane and 1.97 along c, with a root mean square of 3.45. On their own k-mesh, these sums have 0.53 states per eV and atom at the Fermi level.", "The resistivity times λ is 16.1 × 10⁻¹⁶ Ω m² in the ab plane and 44.2 along c, with a harmonic mean of 20.4."]}, "run_times": {"this_property": ["r²SCAN single point with band energies, 2 runs (6 atoms, 294 k-points): 16 s (bands at 135 k-points) and 21 s (bands at 60 k-points) on 4 vCPUs (Intel Xeon).", "r²SCAN single point with band energies, 5 runs (6 atoms, 294 k-points): from 9 s (bands at 320 k-points) to 24 s (bands at 846 k-points) on 16 vCPUs (Intel Xeon), summing to 83 s.", "BoltzTraP2, band interpolation and Boltzmann transport, 4 runs (6 atoms, 7 bands): from 4 s (60 irreducible k-points) to 10 s (846 irreducible k-points) on 4 vCPUs (AMD EPYC), summing to 23 s.", "Together these used 26 vCPU-minutes."]}}